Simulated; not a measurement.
{"formula": "Rb4Ce3CrS8", "space_group": "R-3m", "property": "relaxed structure and formation energy", "method": {"name": "r²SCAN+rVV10", "program": "dft", "known_error": "On compounds with a large volume per atom in our tests, it missed measured formation enthalpies by 0.06 eV per atom and volumes by 1.7% on average. Its competing phases and elements may have used any of our builds. Put on one zero, their energies agreed within 0.13 meV per atom in nine of ten, but about one magnetic run in fifty ended in another state."}, "notes": ["A learned potential took the relaxation's first steps, and DFT finished it. No distortion of lower symmetry was looked for, except any that an order of spins or orbitals brings, so the crystal may be unstable against one.", "The hull is built from a list of measured and predicted phases of these elements, in the same method. Most of those were relaxed by a learned potential and then loosely by DFT, which in a few left the potential's cell as it was.", "In our tests the cohesive energies of 22 transition metals missed by 0.4 eV per atom on average, and a compound carries its elements' errors in proportion.", "The states at the Fermi level are averaged over about 0.1 eV.", "A label such as Rb1 counts that element's sites, in the structure's order.", "The formation energy is relative to bcc Rb, fcc Ce, antiferromagnetic bcc Cr and orthorhombic S₈.", "Our list of phases has no other structure of this formula, so none was compared.", "r²SCAN leaves the 4f electron of trivalent Ce at the Fermi level, which can make an insulator a metal. A partly filled 4f shell has several states in r²SCAN, and a calculation can end in one that is up to 0.1 eV per atom above the lowest.", "Without a U, r²SCAN+rVV10 can turn an insulating sulfide or selenide with moments into a metal, as r²SCAN did GaV₄S₈ in our tests, though most such metals had no gap in HSE06 either.", "r²SCAN+rVV10 can give a metal moments that are too large, or that the real one lacks, and can choose the wrong order.", "The moment on Ce is the spin alone, without the orbital moment, which opposes the spin and is usually larger."], "caution": "Some of these results are doubtful; see the notes after them.", "structure": {"cell": {"a": 8.193, "c": 22.782}, "sites": [["Rb", "3a", 0, 0, 0], ["Rb", "9e", 0.5, 0, 0], ["Ce", "9d", 0.5, 0, 0.5], ["Cr", "3b", 0, 0, 0.5], ["S", "6c", 0, 0, 0.2344], ["S", "18h", 0.1536, 0.8464, 0.5628]], "relaxed_in": "r²SCAN+rVV10", "before_relaxation": {"source": "a calculated one from the Alexandria database", "space_group": "C2/m", "cell": {"a": 14.572, "b": 8.136, "c": 9, "beta": 121.65}, "sites": [["Rb", "2a", 0, 0, 0], ["Rb", "2b", 0, 0.5, 0], ["Rb", "4e", 0.25, 0.25, 0], ["Ce", "2c", 0, 0, 0.5], ["Ce", "4f", 0.25, 0.25, 0.5], ["Cr", "2d", 0, 0.5, 0.5], ["S", "4i", 0.2298, 0, 0.6979], ["S", "4i", 0.2522, 0, 0.2932], ["S", "8j", 0.019, 0.2715, 0.3217]]}}, "values": {"formation_energy_eV_per_atom": -1.832, "energy_above_hull_meV_per_atom": 74, "cohesive_energy_eV_per_atom": 4.63, "band_gap_eV": 0.0, "states_at_fermi_level_per_eV_per_atom": 0.53, "unenhanced_sommerfeld_coefficient_mJ_per_K2_per_mol_of_atoms": 1.25, "density_g_per_cm3": 4.03, "volume_Å3_per_atom": 27.59, "magnetic_order": "ferromagnetic", "kind_of_order_is_decided_in_this_method": false, "net_moment_μB_per_formula_unit": 6.0, "dimensions_of_bonding": 3, "is_polar": false, "nearest_neighbours_Å": {"Cr–S": 2.61, "Ce–S": 2.82, "Rb–S": 3.27}, "neighbours": {"Rb1": "6 S at 3.48 Å [RbS₆ octahedron, angles 79 to 101°]", "Rb2": "6 S (2 at 3.27 and 4 at 3.28 Å)", "Ce": "6 S (2 at 2.82 and 4 at 2.85 Å) [CeS₆ octahedron, angles 78 to 102°]", "Cr": "6 S at 2.61 Å [CrS₆ octahedron]", "S1": "3 Ce at 2.82 Å and 3 Rb at 3.27 Å", "S2": "1 Cr at 2.61 Å, 2 Ce at 2.85 Å and 3 Rb (2 at 3.28 and 1 at 3.48 Å)"}, "lowest_mixture_of_other_formulas": [{"formula": "RbCeS2", "space_group": "R-3m", "share_of_atoms": 0.75, "formation_energy_eV_per_atom": -2.128, "structure_is_from": "the Materials Project"}, {"formula": "RbCrS2", "space_group": "R-3m", "share_of_atoms": 0.25, "formation_energy_eV_per_atom": -1.242, "structure_is_by_analogy": true}], "energy_above_that_mixture_meV_per_atom": 74}, "notes_on_the_results": {"notes": ["The crystal's relaxation began in space group C2/m with 16 atoms in the primitive cell, and ended within 0.03 Å of the higher symmetry of space group R-3m.", "Through its 6 S, Ce shares edges with 4 Ce and 2 Cr. Through its 6 S, Cr shares edges with 6 Ce. That count leaves out Rb.", "The magnetic order is undecided, since the lowest states are too close to rank with confidence.", "Any gap is under 0.05 eV. Its Fermi level lies about 0.4 eV below a gap of about 0.4 eV, with 2 holes between them for every 16 atoms."]}, "run_times": {"relaxation_and_ground_state": ["The learned potential PET-OMat, first guess at the structure, which DFT may not use (16 atoms): 8 s on 4 vCPUs (Intel Xeon).", "r²SCAN+rVV10 single point, 5 runs (spin-polarised): from 27 s (16 atoms, 3×3×3 k-mesh) to 81 s (32 atoms, 48 k-points, light settings) on 16 vCPUs (Intel Xeon), summing to 4.0 min.", "r²SCAN+rVV10 relaxation, 6 runs (spin-polarised): from 7.5 min (16 atoms, 100 k-points, 5 steps) to 50 min (32 atoms, 256 k-points, 2 steps) on 16 vCPUs (Intel Xeon), summing to 3.0 h.", "r²SCAN+rVV10 single point, 3 runs (spin-polarised, light settings): from 81 s (16 atoms, 96 k-points) to 3.0 min (32 atoms, 48 k-points) on 16 vCPUs (Intel Xeon), summing to 5.8 min.", "r²SCAN+rVV10 relaxation, 2 runs (16 atoms, spin-polarised): 3.4 min (100 k-points, 9 steps) and 5.8 min (8×8×8 k-mesh, 2 steps) on 16 vCPUs (Intel Xeon).", "r²SCAN+rVV10 single point with band energies, 2 runs (16 atoms, 8×8×8 k-mesh, spin-polarised): 9.9 min (bands at 5 k-points) and 11 min (bands at 150 k-points) on 16 vCPUs (Intel Xeon).", "Together these used 58 vCPU-hours."]}}